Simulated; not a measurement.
{"formula": "Sr2TaWO6", "space_group": "Fm-3m", "property": "band gap and magnetic moments under pressure", "method": {"name": "r²SCAN+U (U = 3 eV on W), from cells of slightly less and more volume with the shape and atoms relaxed, at 0 K", "program": "dft", "known_error": "In our tests of r²SCAN on nine mostly stiff crystals without moments, the gap's dE/d ln V was on average 1.0 eV from the measured one and its dE/dP 7 meV per GPa, though a soft crystal's error per GPa can be many times that, and those tests say nothing of a magnet's slopes."}, "notes": ["The slopes leave out spin–orbit coupling, which can change them.", "The remaining notes are on the crystal's structure and ground state.", "The gap in r²SCAN+U may be too narrow, but a U on Mo or W can also open a gap in a crystal that is really a metal.", "The magnetic orders were compared without spin–orbit coupling, which is strong on W, and can change which is lowest.", "r²SCAN+U can choose the wrong magnetic order, or give one to a crystal that really has none."], "caution": "Some of these results are doubtful; see the notes after them.", "values": {"gap_slope_with_pressure_meV_per_GPa": -32.0, "gap_slope_with_log_volume_eV": 5.74, "least_direct_gap_slope_with_log_volume_eV": 4.48, "log_moment_slope_with_log_volume": 0.43, "hydrostatic_bulk_modulus_GPa": 179}, "structure": {"cell": {"a": 8.1}, "sites": [["Sr", "8c", 0.25, 0.25, 0.25], ["W", "4a", 0, 0, 0], ["Ta", "4b", 0.5, 0.5, 0.5], ["O", "24e", 0.2564, 0, 0]], "relaxed_in": "r²SCAN+U (U = 3 eV on W)", "starting_structure": "a guess, made by putting other elements into a known structure and scaling its cell"}, "ground_state": {"method": "r²SCAN+U", "program": "dft", "energy_above_hull_meV_per_atom": 74, "band_gap_eV": 1.09, "band_gap_with_spin_orbit_eV": 1.1, "magnetic_order": "antiferromagnetic"}, "notes_on_the_results": {"notes": ["With 2% less and more volume (steps of 0.02 in ln V), and the shape and atoms relaxed, in the same magnetic order, the pressure changes by +3.75 and −3.42 GPa, which is a bulk modulus of 179 GPa.", "The r²SCAN+U gap changes by −116 meV when squeezed and by +114 meV when stretched, so dE/d ln V is 5.74 eV and dE/dP is −32.0 meV per GPa.", "The least direct gap changes by −90 meV when squeezed and by +89 meV when stretched, so its dE/d ln V is 4.48 eV and its dE/dP is −25.0 meV per GPa.", "The integral of the spin density's size, which is 0.28 μB per atom, changes by −0.88% when squeezed and by +0.84% when stretched, so d ln m/d ln V is 0.43.", "A small strain leads to a lower energy, so the structure may be unstable, and these results are for it with its symmetry kept.", "The remaining notes are on the crystal's structure and ground state.", "The lowest calculated mixture of competing phases rests on the fitted energy of W, with which that metal's compounds are usually off by 0.1 eV for each of its atoms, and seldom by over 0.3. Alloys and other metal-rich compounds of W are left out in r²SCAN+U, and one of them might lower the mixture."]}, "run_times": {"this_property": ["r²SCAN+U relaxation in a fixed cell, 5 runs (20 atoms, 150 k-points, spin-polarised): from 7 s (2 steps) to 24 s (3 steps) on 16 vCPUs, summing to 73 s.", "r²SCAN+U single point with band energies, 3 runs (20 atoms, 150 k-points, spin-polarised): from 6 s (bands at 17 k-points) to 20 s (bands at 28 k-points) on 16 vCPUs, summing to 42 s.", "Together these used 31 vCPU-minutes."]}}